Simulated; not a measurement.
{"formula": "CaF2", "space_group": "Fm-3m", "property": "sound speeds, the Debye temperature, and rough estimates of the thermal conductivity", "method": {"name": "Christoffel's equation for sound, starting from the crystal as relaxed in optB88-vdW", "program": "VASP 6.6.1", "run_in": "optB88-vdW", "by_quantity": ["Debye temperature, longitudinal speed of sound, transverse speed of sound: optB88-vdW, from the elastic constants"], "in_general": "The elastic constants, from strained cells in the ground state's own method, give the speeds and the Debye temperature. Cahill's model gives the conductivity of a glass, and Slack's formula a rough one for the crystal, with no scattering calculated and the anharmonicity guessed from Poisson's ratio. In our test on 51 measured crystals, with r²SCAN's elastic constants, Slack's was typically off by a factor of 2.6, either way. The ground state's own program gives the stresses. Our own scripts fit the elastic constants to them, and apply the published formulas."}, "structure": {"cell": {"a": 5.456}, "sites": [["Ca", "4a", 0, 0, 0], ["F", "8c", 0.25, 0.25, 0.25]], "relaxed_in": "optB88-vdW", "starting_structure": "a measured one from the Crystallography Open Database"}, "values": {"longitudinal_sound_speed_of_a_polycrystal_in_km/s": 6.65, "shear_sound_speed_of_a_polycrystal_in_km/s": 3.6, "Debye_mean_of_the_sound_speeds_in_km/s": 3.98, "highest_sound_speed_in_any_direction_in_km/s": 7.2, "lowest_sound_speed_in_any_direction_in_km/s": 3.18, "acoustic_impedance_of_a_polycrystal_in_MRayl": 21.2, "Debye_temperature_from_the_elastic_constants_in_K": 498, "least_lattice_thermal_conductivity_at_300_K_by_Cahill's_model_in_W/(m_K)": 1.13, "lattice_thermal_conductivity_at_300_K_by_Slack's_formula_in_W/(m_K)": 12.8}, "notes_on_the_results": {"notes": ["Sound, from the elastic constants by VASP's optB88-vdW: in a polycrystal 6.65 km/s lengthwise and 3.60 in shear, from a bulk modulus of 85.9 GPa, a shear modulus of 41.4 GPa and a density of 3.19 g/cm³. Its acoustic impedance is 21.2 MRayl.", "The three waves' speeds in km/s are 7.20, 3.18 and 3.18 along a. Over all directions they range from 3.18 to 7.20.", "Debye temperature: 498 K, from a mean speed of 3.98 km/s, which is over the single crystal's directions and weights the slowest waves most.", "Cahill's model gives 1.13 W/(m K) at 300 K for the conductivity that its lattice would have as a glass, which is roughly the least that it could have.", "Slack's formula gives 13 W/(m K) at 300 K, for 3 atoms in the primitive cell and a Grüneisen parameter of 1.73, which is only guessed from Poisson's ratio, 0.29. No scattering of phonons was calculated."]}, "run_times": {"this_calculation": ["The learned potential PET-OMat, finite-difference Hessian to precondition DFT's relaxation, 2 runs (3 atoms): 8 to 9 s each on 4 vCPUs (AMD EPYC).", "VASP, optB88-vdW relaxation in a fixed cell for the elastic constants, 2 runs (3 atoms, 432 k-points, 2 steps): 34 to 44 s each on 16 vCPUs (AMD EPYC).", "Together these used 22 vCPU-minutes."]}}